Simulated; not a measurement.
{"formula": "Ti2Co3In", "space_group": "P-3m1", "property": "magnetic moments under pressure", "method": {"name": "r²SCAN, from cells of slightly less and more volume with the shape and atoms relaxed, at 0 K", "program": "dft", "known_error": "In our tests of r²SCAN on three strongly magnetic metals, the net moment's fall with pressure was within 12% of the measured one in two of them, but three times too small in YFe₂, and in 29 crystals whose d ln m/d ln V was 1 or more, another meta-GGA found no magnetic order in half, and typically differed by a factor of two in the rest."}, "notes": ["The remaining notes are on the crystal's structure and ground state.", "r²SCAN puts the magnetic metals Cr, Fe and Co too low in energy beside many of their compounds, so one that has been made can seem unstable, most of all where that element is among its competing phases.", "r²SCAN can give a metal moments that are too large, or that the real one lacks, and can choose the wrong order."], "caution": "The crystal's structure or ground state is in some doubt; see the notes after the results.", "structure": {"cell": {"a": 4.252, "c": 10.496}, "sites": [["Ti", "1a", 0, 0, 0], ["Ti", "1b", 0, 0, 0.5], ["Ti", "2d", "1/3", "2/3", 0.1697], ["Co", "2c", 0, 0, 0.237], ["Co", "2d", "1/3", "2/3", 0.418], ["Co", "2d", "1/3", "2/3", 0.9262], ["In", "2d", "1/3", "2/3", 0.6684]], "relaxed_in": "r²SCAN", "starting_structure": "a guess, made by putting other elements into another crystal's structure, and relaxing or resizing it with learned potentials"}, "values": {"log_moment_slope_with_log_volume": 2.19, "hydrostatic_bulk_modulus_GPa": 158}, "ground_state": {"method": "r²SCAN", "program": "dft", "energy_above_hull_meV_per_atom": 12, "magnetic_order": "ferromagnetic", "kind_of_order_is_decided_in_this_method": false}, "notes_on_the_results": {"notes": ["With 2% less and more volume (steps of 0.02 in ln V), and the shape and atoms relaxed, in the same magnetic order, the pressure changes by +3.33 and −3.01 GPa, which is a bulk modulus of 158 GPa. Each 1% of volume changes a by 0.32% and c by 0.35%.", "The integral of the spin density's size, which is 0.85 μB per atom, changes by −4.29% when squeezed and by +4.48% when stretched, so d ln m/d ln V is 2.19. The net moment changes by −0.005 and +0.007 μB per formula unit.", "The remaining notes are on the crystal's structure and ground state.", "Learned potentials relaxed some other structures of this formula and put them higher, and DFT didn't calculate them, so one may still be lower.", "The magnetic order is undecided, since the lowest states are too close to rank with confidence."]}, "run_times": {"this_property": ["r²SCAN relaxation in a fixed cell, 5 runs (12 atoms, 576 k-points, spin-polarised): from 21 s (1 step) to 50 s (4 steps) on 16 vCPUs (AMD EPYC), summing to 2.7 min."]}}